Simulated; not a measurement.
{"formula": "K3PaNp2O9", "space_group": "P-3m1", "property": "band gap", "method": {"name": "HSE06, without phonons or spin–orbit coupling", "program": "dft", "known_error": "We have no test on such magnets, and in our tests on four magnetic dioxides of actinides HSE06 missed the measured gap by 0.3 eV on average."}, "notes": ["HSE06 with spin–orbit coupling isn't set up here for magnets.", "Spin–orbit coupling, which is left out, splits a partly filled f shell, and may change this gap markedly.", "The remaining notes are on the crystal's structure and ground state.", "Few compounds of Pa have been made, so a missing competing phase is likelier than usual.", "A partly filled 5f shell has several states in r²SCAN, and a calculation can end in one that is up to 0.1 eV per atom above the lowest, with another gap and another ranking of the magnetic orders.", "The ground state's moments on neptunium are the spins alone, without the orbital moments that spin–orbit coupling brings. The real moments on neptunium, and their order, may be quite different, or they may vanish.", "r²SCAN puts the filled 5f levels of neptunium too high and the empty ones too low, so the real gap may be much wider than r²SCAN's, as it was by 1.5 to 2 eV in our tests of three dioxides.", "The ground state's two gaps alone don't show whether spin–orbit coupling has inverted the bands.", "r²SCAN can choose the wrong magnetic order, or give one to a crystal that really has none."], "caution": "The crystal's structure or ground state is in some doubt; see the notes after the results.", "values": {"band_gap_eV": 2.93, "gap_type": "indirect", "valence_top_at": "L", "conduction_bottom_at": "A", "least_direct_gap_eV": 2.99, "least_direct_gap_at": "M", "band_gap_with_spin_orbit_eV": null}, "structure": {"cell": {"a": 6.093, "c": 7.44}, "sites": [["K", "1a", 0, 0, 0], ["K", "2d", "1/3", "2/3", 0.3306], ["Pa", "1b", 0, 0, 0.5], ["Np", "2d", "1/3", "2/3", 0.8355], ["O", "3e", 0.5, 0, 0], ["O", "6i", 0.1677, 0.8323, 0.6693]], "relaxed_in": "r²SCAN", "starting_structure": "a calculated one from the Alexandria database"}, "ground_state": {"method": "r²SCAN", "program": "dft", "energy_above_hull_meV_per_atom": 26, "band_gap_eV": 1.0, "band_gap_with_spin_orbit_eV": 0.65, "magnetic_order": "antiferromagnetic"}, "notes_on_the_results": {"notes": ["The remaining notes are on the crystal's structure and ground state.", "In rougher runs, whose k-points may differ, another magnetic order lies only 2.4 meV per Np above the one that is given, and has a gap in r²SCAN that is about 0.4 eV narrower.", "A distortion to a lower symmetry strains the crystal by up to 0.6% and shifts atoms by up to 0.01 Å, which is averaged out in the structure that is given."]}, "run_times": {"this_property": ["HSE06 single point with band energies, 2 runs (15 atoms, 36 k-points, bands at 4 k-points, spin-polarised): 13 to 18 min each on 16 vCPUs (Intel Xeon).", "PBEsol+U single point, 2 runs (15 atoms, 16 k-points, spin-polarised): 13 to 63 s each on 4 vCPUs.", "PBEsol+U search for the lowest filling of the orbitals (15 atoms, 16 k-points, spin-polarised, light settings): 68 s on 4 vCPUs (AMD EPYC).", "Together these used 8.3 vCPU-hours."]}}